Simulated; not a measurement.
{"formula": "Sr2La3CuFe4O15", "space_group": "R-3m", "property": "relaxed structure and formation energy", "method": {"name": "r²SCAN+U (U = 3 eV on Cu and 2.5 eV on Fe)", "program": "dft", "known_error": "On oxides, oxysalts and halides of mono- and divalent Cu in our tests, each left out of the fit of its elements' energies, it missed measured formation enthalpies by 0.02 eV per atom on average. Its competing phases and elements may have used one too. Put on one zero, their energies agreed within 0.13 meV per atom in nine of ten, but about one magnetic run in fifty ended in another state."}, "notes": ["A learned potential took the relaxation's first steps, and DFT finished it. No distortion of lower symmetry was looked for, except any that an order of spins or orbitals brings, so the crystal may be unstable against one.", "The hull is built from a list of measured and predicted phases of these elements, in the same method. Most of those were relaxed by a learned potential and then loosely by DFT, which in a few left the potential's cell as it was.", "The energies of the metals with a U, and of O₂, F₂ and Cl₂, each have a shift that is fitted to measured formation enthalpies.", "The states at the Fermi level are averaged over about 0.1 eV.", "A label such as La1 counts that element's sites, in the structure's order.", "The formation energy is relative to fcc Sr (ferromagnetic in r²SCAN, unlike the real metal; the moments lower that metal by about 8 meV per Sr atom), double hcp La, Cu's fitted energy, Fe's fitted energy and O₂'s fitted energy.", "Our list of phases has no other structure of this formula, so none was compared.", "The relaxed crystal is itself among the listed phases, one from the Materials Project.", "r²SCAN+U can choose the wrong magnetic order, or give one to a crystal that really has none."], "caution": "Some of these results are doubtful; see the notes after them.", "values": {"formation_energy_eV_per_atom": -2.479, "energy_above_hull_meV_per_atom": 17, "band_gap_eV": 0.0, "states_at_fermi_level_per_eV_per_atom": 0.09, "unenhanced_sommerfeld_coefficient_mJ_per_K2_per_mol_of_atoms": 0.2, "density_g_per_cm3": 6.37, "volume_Å3_per_atom": 11.66, "magnetic_order": "ferrimagnetic", "kind_of_order_is_decided_in_this_method": true, "net_moment_μB_per_formula_unit": 16.0, "dimensions_of_bonding": 3, "is_polar": false, "nearest_neighbours_Å": {"Fe–O": 1.91, "Cu–O": 1.96, "La–O": 2.66, "Sr–O": 2.74}, "neighbours": {"Sr": "12 O (6 at 2.74, 3 at 2.76 and 3 at 2.77 Å) [SrO₁₂ cuboctahedron]", "La1 and La2": "12 O at 2.66 to 2.80 Å [LaO₁₂ cuboctahedron]", "Cu": "6 O at 1.96 Å [CuO₆ octahedron]", "Fe1 and Fe2": "6 O at 1.91 to 1.96 Å [FeO₆ octahedron]", "O1 and O3": "2 Fe at 1.92 to 1.96 Å (179 to 180° apart), 2 La at 2.72 to 2.80 Å and 2 Sr at 2.74 to 2.77 Å", "O2": "1 Fe at 1.91 Å, 1 Cu at 1.96 Å (Fe–O–Cu 177°), 3 La (1 at 2.66 and 2 at 2.74 Å) and 1 Sr at 2.76 Å"}, "shortest_distances_of_other_pairs_Å": {"La–Fe": 3.3, "Sr–Cu": 3.32, "La–Cu": 3.34, "Sr–Fe": 3.35, "La–La": 3.83, "Cu–Fe": 3.87, "Fe–Fe": 3.88, "Sr–La": 3.88}, "lowest_mixture_of_other_formulas": [{"formula": "Sr3LaFe4O12", "space_group": "Im-3m", "share_of_atoms": 0.533, "formation_energy_eV_per_atom": -2.396, "structure_is_by_analogy": true}, {"formula": "La2CuFeO6", "space_group": "P2_1/c", "share_of_atoms": 0.4, "formation_energy_eV_per_atom": -2.571, "structure_is_by_analogy": true}, {"formula": "LaFeO3", "space_group": "Pnma", "share_of_atoms": 0.067, "formation_energy_eV_per_atom": -2.848, "structure_is_from": "the Materials Project"}], "energy_above_that_mixture_meV_per_atom": 17}, "structure": {"cell": {"a": 5.486, "c": 33.545}, "sites": [["Sr", "6c", 0, 0, 0.4011], ["La", "3a", 0, 0, 0], ["La", "6c", 0, 0, 0.1986], ["Cu", "3b", 0, 0, 0.5], ["Fe", "6c", 0, 0, 0.1002], ["Fe", "6c", 0, 0, 0.2999], ["O", "9e", 0.5, 0, 0], ["O", "18h", 0.162, 0.838, 0.1341], ["O", "18h", 0.1668, 0.8332, 0.9341]], "relaxed_in": "r²SCAN+U (U = 3 eV on Cu and 2.5 eV on Fe)", "before_relaxation": {"source": "a calculated one from the Materials Project", "space_group": "R-3m", "cell": {"a": 5.537, "c": 33.852}, "sites": [["Sr", "6c", 0, 0, 0.4008], ["La", "3a", 0, 0, 0], ["La", "6c", 0, 0, 0.1981], ["Cu", "3b", 0, 0, 0.5], ["Fe", "6c", 0, 0, 0.1002], ["Fe", "6c", 0, 0, 0.2998], ["O", "9e", 0.5, 0, 0], ["O", "18h", 0.1614, 0.8386, 0.1346], ["O", "18h", 0.1664, 0.8336, 0.9339]]}}, "notes_on_the_results": {"notes": ["Through its 12 O, Sr shares faces with 6 La, 1 Cu and 7 Fe, and corners with 9 Sr and 3 La. Through its 12 O, La1 shares faces with 6 Sr and 8 Fe, and corners with 12 La. Through its 12 O, La2 shares faces with 3 Sr, 3 La, 3 Cu and 5 Fe, and corners with 3 Sr and 9 La. Through its 6 O, Cu shares faces with 2 Sr and 6 La, and corners with 6 Fe. Through its 6 O, Fe1 shares faces with 3 Sr and 5 La, and corners with 3 Cu and 3 Fe (Fe–O–Fe 179°). Through its 6 O, Fe2 shares faces with 4 Sr and 4 La, and corners with 6 Fe (Fe–O–Fe 179 to 180°).", "The Fe ions lie on a symmetry axis and, by a rough count from the net moment, may have their d level partly filled, and no run started from a Jahn–Teller distortion that alternates from ion to ion. So r²SCAN+U could have missed a gap that needs such a distortion, or an order of the orbitals or charges.", "Occupations of the d shells' natural orbitals, out of 1 for each spin, with U = 3 eV on Cu and 2.5 eV on Fe: Cu, majority 1.00, 0.99 × 2, 0.98 × 2 and minority 1.00 × 3, 0.60 × 2; Fe1, majority 1.00 × 3, 0.92 × 2 and minority 0.30 × 2, 0.13 × 3; Fe2, majority 1.00 × 3, 0.91 × 2 and minority 0.28 × 2, 0.14 × 3.", "The electrons with a U may settle in several states, and this is the lowest that a search found in this cell.", "The crystal comes out as a metal with its U, which suits insulators: a U favours moments, and an order of charges or orbitals that would open a gap can be missed."]}, "run_times": {"relaxation_and_ground_state": ["The learned potential PET-OMat, first guess at the structure, which DFT may not use (25 atoms): 10 s on 4 vCPUs (Intel Xeon).", "r²SCAN+U single point, 2 runs (25 atoms): 39 s (100 k-points, light settings) and 58 s (49 k-points, spin-polarised) on 4 vCPUs (AMD EPYC).", "r²SCAN+U single point, 3 runs (spin-polarised, light settings): from 23 s (25 atoms, 100 k-points) to 47 s (50 atoms, 64 k-points) on 16 vCPUs (AMD EPYC), summing to 1.8 min.", "r²SCAN+U search for the lowest filling of the orbitals, 2 runs (25 atoms, 16 k-points, spin-polarised, light settings): 22 s each on 4 vCPUs (AMD EPYC).", "r²SCAN+U single point, 12 runs (25 atoms, spin-polarised): from 12 s (25 k-points, light settings) to 53 s (49 k-points) on 4 vCPUs (AMD EPYC), summing to 6.2 min.", "r²SCAN+U single point, 20 runs (spin-polarised): from 11 s (25 atoms, 100 k-points, light settings) to 3.4 min (100 atoms, 64 k-points, light settings) on 16 vCPUs (AMD EPYC), summing to 13 min.", "r²SCAN+U relaxation, 4 runs (spin-polarised): from 57 s (25 atoms, 196 k-points, 6 steps) to 1.8 min (25 atoms, 196 k-points, 10 steps) on 16 vCPUs (AMD EPYC), summing to 5.3 min.", "r²SCAN+U relaxation, with its SCF unconverged (50 atoms, 72 k-points, spin-polarised): 14 min on 16 vCPUs (AMD EPYC).", "r²SCAN+U relaxation (50 atoms, 72 k-points, spin-polarised, 16 steps): 98 min on 32 vCPUs (AMD EPYC).", "r²SCAN+U single point with band energies, 2 runs (25 atoms, 392 k-points, spin-polarised): 18 s (bands at 8 k-points) and 55 s (bands at 94 k-points) on 16 vCPUs (AMD EPYC).", "Together these used 62 vCPU-hours."]}}